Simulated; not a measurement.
{"formula": "CaAlPO", "space_group": "Pmc2_1", "property": "orbital make-up of the electronic states", "method": {"name": "r²SCAN, with Löwdin's projections of the states", "program": "our DFT code", "known_error": "In our tests on 61 crystals, our DFT code and VASP agreed within 0.05 eV on a centre and 1 point on a share nine times in ten, but another choice of orbitals often changes a share by 10 to 60% of itself, and typically moves a centre by 0.1 eV, or by 0.3 for an early metal's d and 0.7 for a metal's p."}, "notes": ["Our DFT code projects the states on free atoms' orbitals, made orthogonal by Löwdin's method, and our own script averages over energy, so counts and shares are approximate.", "A shell's centre is the mean energy of the middle 80% of its filled states, over all its element's atoms, and its marks are the means around their 10% and 90% points. Its count includes its share of the bonds, so a formally empty shell has one too.", "What a shell has below the lowest energy that is counted, as in the 2s bands of N, O and F, is left out, so its count can be short.", "Energies are from the valence-band top, and states are counted down to −12 eV. A shell may have gaps between its marks, so its centre is a mean and needn't be a level. Weight in a distant band can pull a mark far out, and the centre too.", "The shares of the highest filled and the lowest empty state are means over any states that are degenerate with them. Those within 0.3 eV can differ, since a flatter band nearby can outweigh that state.", "The rest of the states lies in shells that aren't named, such as most elements' outer s, or in no orbital, as between the atoms. At the lowest empty state it is so large that the named shells are a poor description. Most metals' empty p shells aren't projected on, so their neighbours' counts and shares take in part of that weight.", "The empty d shell of Ca is projected on for the shares, and not for the counts.", "The d shell of Ca is wide enough to take in part of the neighbours' states, so its weight in the filled states can be too high.", "The remaining notes are on the crystal's structure and ground state.", "The gap in r²SCAN is typically 20 to 30% too narrow, by our tests."], "structure": {"cell": {"a": 3.979, "b": 6.786, "c": 5.634}, "sites": [["Ca", "2a", 0, 0.2122, 0], ["Al", "2b", 0.5, 0.3822, 0.4027], ["P", "2a", 0, 0.2164, 0.5012], ["O", "2b", 0.5, 0.3919, 0.0744]], "relaxed_in": "r²SCAN", "starting_structure": "a calculated one from the Open Quantum Materials Database"}, "values": {"filled_shells": {"Al 3p": {"electrons_per_atom": 1.3, "centre_eV": -5.05, "lower_mark_eV": -9.6, "upper_mark_eV": -1.1}, "P 3p": {"electrons_per_atom": 4.5, "centre_eV": -1.46, "lower_mark_eV": -3.4, "upper_mark_eV": -0.5}, "O 2p": {"electrons_per_atom": 5.3, "centre_eV": -4.82, "lower_mark_eV": -6.5, "upper_mark_eV": -2.8}}, "shares_within_0.3_eV_of_the_valence_band_top_percent": {"P 3p": 85, "Ca 3d": 5, "O 2p": 4, "Al 3p": 2, "the rest": 4}, "shares_within_0.3_eV_of_the_conduction_band_bottom_percent": {"Ca 3d": 49, "Al 3p": 17, "O 2p": 2, "P 3p": 2, "the rest": 30}, "shares_of_the_highest_filled_state_percent": {"P 3p": 91, "Ca 3d": 3, "O 2p": 2, "the rest": 4}, "shares_of_the_lowest_empty_state_percent": {"Ca 3d": 26, "Al 3p": 13, "P 3p": 1, "O 2p": 1, "the rest": 59}}, "ground_state": {"method": "r²SCAN", "program": "our DFT code", "energy_above_hull_meV_per_atom": 69, "magnetic_order": "none"}, "run_times": {"this_property": ["Our DFT code, r²SCAN single point with density of states, 2 runs (8 atoms, 140 k-points, 1,120-point k-mesh for the density of states): 15 to 28 s each on 16 vCPUs (AMD EPYC).", "Of these, the runs added for the analysis of the shells (methods run: r²SCAN) used 7.5 vCPU-minutes.", "Of these, the runs added for the analysis of the band edges (methods run: r²SCAN) used 4.0 vCPU-minutes.", "A calculation may also rest on runs that weren't added for it."]}}